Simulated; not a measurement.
{"formula": "Fe6RhIr3", "space_group": "P2_1/m", "property": "Bader charges", "method": {"name": "r²SCAN, with Bader's analysis of the density", "program": "our DFT code", "known_error": "In our tests on over 100 crystals, our DFT code's and VASP's mean charges of an element differed by 0.01 e in the median, and by about 0.3 e at most, in perchlorates, where our DFT code's match a calculation with all the electrons."}, "notes": ["Sites are numbered by element in the order of the structure's list, and are given only where an element's atoms differ by 0.05 e or more.", "A Bader charge is not an oxidation state: in a salt it's usually smaller, and in an alloy it also counts how the atoms share the space.", "Our own script averages the atoms' charges, and gives any maximum of the density on a bond between two like atoms of a non-metal or metalloid to those atoms.", "Electrons between the atoms, as in an electride, count as an atom's unless the density has a maximum there.", "The values leave out spin–orbit coupling.", "The remaining notes are on the crystal's structure and ground state.", "r²SCAN puts the magnetic metals Cr, Fe and Co too low in energy beside many of their compounds, so one that has been made can seem unstable, most of all where that element is among its competing phases.", "The magnetic orders were compared without spin–orbit coupling, which is strong on Rh and Ir, and can change which is lowest.", "r²SCAN can give a metal moments that are too large, or that the real one lacks, and can choose the wrong order."], "values": {"mean_charges_e": {"Fe": 0.58, "Rh": -0.69, "Ir": -0.94}, "charges_of_unlike_sites_e": {"Fe1": 0.64, "Fe2": 0.22, "Fe3": 0.68, "Fe4": 0.67, "Fe5": 0.73, "Fe6": 0.57, "Ir1": -1.05, "Ir2": -0.85, "Ir3": -0.91}, "mean_basin_volumes_Å3": {"Fe": 10.3, "Rh": 16.3, "Ir": 18.1}}, "structure": {"cell": {"a": 7.295, "b": 4.214, "c": 9.887, "beta": 119.49}, "sites": [["Fe", "2e", 0.0473, 0.25, 0.2035], ["Fe", "2e", 0.0486, 0.25, 0.6985], ["Fe", "2e", 0.2454, 0.25, 0.994], ["Fe", "2e", 0.4431, 0.25, 0.799], ["Fe", "2e", 0.6571, 0.25, 0.6013], ["Fe", "2e", 0.8552, 0.25, 0.4008], ["Rh", "2e", 0.6498, 0.25, 0.1006], ["Ir", "2e", 0.2496, 0.25, 0.5013], ["Ir", "2e", 0.4493, 0.25, 0.2983], ["Ir", "2e", 0.8499, 0.25, 0.9008]], "relaxed_in": "r²SCAN", "starting_structure": "a calculated one from the Alexandria database"}, "ground_state": {"method": "r²SCAN", "program": "our DFT code", "energy_above_hull_meV_per_atom": 17, "magnetic_order": "ferromagnetic"}, "run_times": {"this_property": ["Our DFT code, r²SCAN single point with Bader charges (20 atoms, 320 k-points, spin-polarised): 4.6 min on 16 vCPUs (Intel Xeon)."]}}